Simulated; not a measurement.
{"material": "amorphous Si₀.₇Ca₀.₃O₁.₇ on GaAs", "family": "amorphous insulators on silicon, germanium and other cubic channels", "design": {"channel": "GaAs", "host": "Si", "guest": "Ca", "share": 0.3, "nitrogen": 0}, "what": "one periodic stack of amorphous Si₀.₇Ca₀.₃O₁.₇ and GaAs(001), with two interfaces", "formula": "Ca16Ga48As40O102Si37", "method": "A stack is periodic, with two abrupt interfaces on GaAs(001), and has no native oxide, interlayer, hydrogen or fixed charge. Both of the channel's faces end in Ga. The insulator has just enough extra anions to take the electrons of the faces' cut bonds. The insulator was melted and quenched between the faces by the learned potential PET-MAD, with every mass set to 25 u, under restraints that keep the channel whole, its back bonds free of anions, the anions apart and the film unpolarised. Then r²SCAN relaxed it for up to about eight steps at one k-point, with the channel's inner planes held, and lined up the two sides by the potentials at their atoms. The insulator's edges are medians over 6 cells of the glass alone, which PET-MAD quenched and r²SCAN relaxed. They are from PBE0 with 1/ε∞ of exact exchange, in one snapshot of PET-MAD's zero-point and 300 K vibrations. The channel's edges are HSE06's at r²SCAN's lattice, with the valence edge raised as spin–orbit coupling raises r²SCAN's. The code is our DFT code, but for the channel's lattice and spin–orbit shift and the glass's ε∞, which are VASP's.", "check_against_measurements": {"summary": "This method failed its check, against internal photoemission from one group on 12 channels and photoemission from seven groups on silicon. Between channels, a change in the insulator's conduction edge over the channel's valence edge was 0.68 eV off (root mean square), where 0.5 was allowed and predicting no change gives 0.70. A change of insulator was 0.69 eV off for electrons, against 0.64, and 0.87 for holes, against 0.92. Without silica, both were about twice as far off as predicting no change. Against internal photoemission, the conduction edges of insulators other than silica lay 0.5 eV too low on silicon, on average, and 0.5 eV too high on germanium. Barriers for holes were 0.7 eV too high on average, and Al₂O₃'s and HfO₂'s on silicon 0.9 to 2.3 eV too high. Nine of the alloy channels weren't compared, SiGe among them. The channel's gap, which the barrier for electrons subtracts, is unchecked, as are the density, the permittivity and the bonds.", "properties": {}}, "caveats": ["The potential feels no long-range field, and it sets where the ions near the interface end up, and so the interface's dipole. Melting eight pairs again in r²SCAN moved their mean barriers by up to 0.7 eV, and the standard errors leave that out.", "A stack has a gap if r²SCAN gives it over 0.3 eV at its one k-point. The others are averaged in, and the mean is unsound if they are the majority.", "By our own rule, a cell is partly crystallised if its cations' strongest Bragg peak is over half a perfect crystal's. Glassy ones have 0.15 to 0.4 of it, and some lie between.", "The hybrid's gaps of these glasses can miss those of real films by about 2 eV either way. Silica's is 9.9 eV against a measured 8.9 (Afanas'ev and Stesmans, 2000)."], "this_stack": {"electron_barrier_ev": 2.153, "hole_barrier_ev": 4.839, "r2scan_gap_at_one_k_point_ev": 1.617}, "mean_of_all_stacks": {"electron_barrier_ev": 2.799, "hole_barrier_ev": 4.192, "percent_with_a_gap": 100.0}, "partly_crystallised": false, "strongest_bragg_peak_of_the_cations": 0.13, "mean_atom_of_the_channel_faces": {"bonds_to_insulator_anions": 2.062, "bonds_to_insulator_cations": 0.062, "bonds_along_the_face": 0.0, "share_with_under_four_bonds": 0.062}, "largest_force_left_ev_angstrom": 0.211, "quench_ps": 13.8, "structure_from_learned_potential": {"lattice_angstrom": [[11.336, 0.0, 0.0], [0.0, 11.336, 0.0], [0.0, 0.0, 33.644]], "sites_fractional": [["Ga", 0.9913, 0.9765, 0.4255], ["Ga", 0.2596, 0.313, 0.4509], ["Ga", 0.9457, 0.4719, 0.421], ["Ga", 0.2133, 0.7798, 0.434], ["Ga", 0.4839, 0.9783, 0.4182], ["Ga", 0.7732, 0.2348, 0.4174], ["Ga", 0.4979, 0.4846, 0.421], ["Ga", 0.7762, 0.7849, 0.4146], ["As", 0.1315, 0.3815, 0.3881], ["As", 0.3655, 0.1366, 0.3876], ["As", 0.1234, 0.8766, 0.3776], ["As", 0.3756, 0.6329, 0.3853], ["As", 0.6329, 0.3664, 0.3811], ["As", 0.8833, 0.1099, 0.3747], ["As", 0.6224, 0.8753, 0.3753], ["As", 0.8777, 0.6325, 0.3761], ["Ga", 0.0062, 0.2517, 0.3396], ["Ga", 0.2565, 0.0073, 0.3393], ["Ga", 0.0047, 0.7514, 0.335], ["Ga", 0.2548, 0.5044, 0.3416], ["Ga", 0.497, 0.2431, 0.3396], ["Ga", 0.7483, 0.0019, 0.3348], ["Ga", 0.4946, 0.7425, 0.3375], ["Ga", 0.7481, 0.5006, 0.3369], ["As", 0.125, 0.125, 0.2948], ["As", 0.375, 0.375, 0.2948], ["As", 0.125, 0.625, 0.2948], ["As", 0.375, 0.875, 0.2948], ["As", 0.625, 0.125, 0.2948], ["As", 0.875, 0.375, 0.2948], ["As", 0.625, 0.625, 0.2948], ["As", 0.875, 0.875, 0.2948], ["Ga", 0.0, 0.0, 0.2527], ["Ga", 0.25, 0.25, 0.2527], ["Ga", 0.0, 0.5, 0.2527], ["Ga", 0.25, 0.75, 0.2527], ["Ga", 0.5, 0.0, 0.2527], ["Ga", 0.75, 0.25, 0.2527], ["Ga", 0.5, 0.5, 0.2527], ["Ga", 0.75, 0.75, 0.2527], ["As", 0.125, 0.375, 0.2106], ["As", 0.375, 0.125, 0.2106], ["As", 0.125, 0.875, 0.2106], ["As", 0.375, 0.625, 0.2106], ["As", 0.625, 0.375, 0.2106], ["As", 0.875, 0.125, 0.2106], ["As", 0.625, 0.875, 0.2106], ["As", 0.875, 0.625, 0.2106], ["Ga", 0.0, 0.25, 0.1685], ["Ga", 0.25, 0.0, 0.1685], ["Ga", 0.0, 0.75, 0.1685], ["Ga", 0.25, 0.5, 0.1685], ["Ga", 0.5, 0.25, 0.1685], ["Ga", 0.75, 0.0, 0.1685], ["Ga", 0.5, 0.75, 0.1685], ["Ga", 0.75, 0.5, 0.1685], ["As", 0.125, 0.125, 0.1264], ["As", 0.375, 0.375, 0.1264], ["As", 0.125, 0.625, 0.1264], ["As", 0.375, 0.875, 0.1264], ["As", 0.625, 0.125, 0.1264], ["As", 0.875, 0.375, 0.1264], ["As", 0.625, 0.625, 0.1264], ["As", 0.875, 0.875, 0.1264], ["Ga", 0.0049, 0.9967, 0.0846], ["Ga", 0.2574, 0.2422, 0.0841], ["Ga", 0.003, 0.4971, 0.0819], ["Ga", 0.2527, 0.7464, 0.0842], ["Ga", 0.5011, 0.0026, 0.0824], ["Ga", 0.7454, 0.255, 0.0836], ["Ga", 0.5029, 0.4969, 0.0851], ["Ga", 0.7603, 0.7418, 0.0851], ["As", 0.1307, 0.3615, 0.0432], ["As", 0.3833, 0.1305, 0.0367], ["As", 0.1336, 0.8744, 0.042], ["As", 0.3776, 0.6181, 0.0443], ["As", 0.626, 0.3839, 0.0397], ["As", 0.8805, 0.1318, 0.0439], ["As", 0.6354, 0.8693, 0.0453], ["As", 0.8788, 0.6246, 0.0367], ["Ga", 0.0256, 0.2255, 0.9989], ["Ga", 0.2383, 0.0175, 0.9983], ["Ga", 0.9928, 0.7735, 0.9979], ["Ga", 0.2695, 0.4744, 0.0038], ["Ga", 0.4839, 0.2865, 0.9942], ["Ga", 0.7974, 0.9631, 0.0132], ["Ga", 0.5196, 0.7316, 0.0059], ["Ga", 0.7185, 0.5339, 0.9941], ["O", 0.638, 0.1885, 0.6044], ["Si", 0.6504, 0.8584, 0.5963], ["O", 0.1518, 0.7551, 0.5334], ["O", 0.8678, 0.2397, 0.6208], ["Ca", 0.3493, 0.3329, 0.7981], ["Si", 0.359, 0.7226, 0.8117], ["Si", 0.8303, 0.0839, 0.7933], ["O", 0.2459, 0.4349, 0.7496], ["Ca", 0.9781, 0.4699, 0.939], ["O", 0.3828, 0.4251, 0.4565], ["O", 0.7035, 0.7255, 0.4598], ["O", 0.1512, 0.5526, 0.9749], ["O", 0.5699, 0.0203, 0.7852], ["O", 0.3716, 0.391, 0.9723], ["O", 0.0161, 0.0772, 0.6562], ["O", 0.2254, 0.5222, 0.5327], ["O", 0.1523, 0.1064, 0.8416], ["O", 0.4517, 0.568, 0.6272], ["O", 0.1585, 0.5708, 0.9006], ["Si", 0.8991, 0.8625, 0.7458], ["O", 0.8993, 0.8978, 0.9781], ["O", 0.3461, 0.9932, 0.5174], ["Si", 0.7371, 0.2178, 0.6373], ["Si", 0.3594, 0.8437, 0.9447], ["O", 0.7441, 0.8464, 0.5627], ["Si", 0.5491, 0.5377, 0.8142], ["Si", 0.5976, 0.1039, 0.5682], ["O", 0.772, 0.6116, 0.5207], ["O", 0.4844, 0.6611, 0.7964], ["Ca", 0.4632, 0.3764, 0.9054], ["O", 0.6622, 0.5234, 0.6009], ["O", 0.6936, 0.3236, 0.5252], ["Si", 0.2252, 0.5243, 0.8599], ["O", 0.6291, 0.5588, 0.6773], ["O", 0.2966, 0.7137, 0.9413], ["O", 0.4309, 0.852, 0.9855], ["O", 0.2444, 0.8553, 0.7097], ["O", 0.2619, 0.7737, 0.6389], ["O", 0.3541, 0.2235, 0.4883], ["Si", 0.5027, 0.0843, 0.8227], ["O", 0.2022, 0.6462, 0.4676], ["Si", 0.4884, 0.5906, 0.6728], ["O", 0.6391, 0.9651, 0.7153], ["Si", 0.227, 0.0979, 0.8004], ["O", 0.1119, 0.1023, 0.9791], ["O", 0.0604, 0.7437, 0.9467], ["O", 0.9175, 0.3101, 0.4388], ["O", 0.035, 0.1063, 0.4549], ["O", 0.2378, 0.6278, 0.703], ["O", 0.0878, 0.295, 0.6304], ["O", 0.0328, 0.1457, 0.5799], ["Si", 0.1362, 0.0565, 0.5659], ["O", 0.7779, 0.4781, 0.9473], ["O", 0.5612, 0.9733, 0.5852], ["Ca", 0.5926, 0.3745, 0.7251], ["O", 0.0139, 0.3032, 0.8504], ["O", 0.2993, 0.6357, 0.8433], ["O", 0.7058, 0.0949, 0.5357], ["Ca", 0.736, 0.9046, 0.4989], ["O", 0.7062, 0.3243, 0.8778], ["O", 0.7705, 0.469, 0.7386], ["O", 0.8329, 0.7396, 0.7515], ["O", 0.4428, 0.7193, 0.6878], ["O", 0.7538, 0.1244, 0.8324], ["O", 0.9592, 0.1416, 0.8011], ["Si", 0.1465, 0.6201, 0.5117], ["Si", 0.1871, 0.8544, 0.7544], ["O", 0.4902, 0.5483, 0.5496], ["O", 0.2348, 0.4226, 0.6688], ["Ca", 0.7212, 0.5517, 0.887], ["O", 0.7289, 0.3322, 0.8], ["O", 0.9142, 0.5042, 0.8752], ["O", 0.5113, 0.4362, 0.7842], ["Si", 0.5101, 0.8646, 0.8656], ["Si", 0.4183, 0.8959, 0.4899], ["O", 0.4254, 0.785, 0.5184], ["O", 0.5284, 0.0076, 0.8617], ["O", 0.4276, 0.4918, 0.7019], ["Si", 0.9544, 0.6122, 0.6258], ["O", 0.5882, 0.5291, 0.4703], ["Si", 0.0964, 0.4156, 0.6566], ["Ca", 0.9068, 0.5944, 0.7117], ["Si", 0.9953, 0.2313, 0.4716], ["O", 0.2075, 0.9741, 0.7781], ["O", 0.6253, 0.7901, 0.8554], ["O", 0.8537, 0.9039, 0.4416], ["O", 0.1134, 0.3073, 0.4851], ["O", 0.697, 0.3477, 0.6567], ["O", 0.7442, 0.1076, 0.6678], ["O", 0.8197, 0.5139, 0.4528], ["Ca", 0.7585, 0.2743, 0.9385], ["O", 0.0069, 0.5803, 0.5146], ["O", 0.5645, 0.2578, 0.9492], ["Si", 0.2987, 0.7441, 0.6829], ["Ca", 0.3277, 0.8292, 0.579], ["O", 0.092, 0.8626, 0.4648], ["O", 0.1148, 0.4984, 0.8298], ["O", 0.4772, 0.1639, 0.5491], ["Si", 0.018, 0.1581, 0.8473], ["Si", 0.6211, 0.0831, 0.7436], ["O", 0.5435, 0.1895, 0.7298], ["O", 0.9834, 0.7124, 0.6571], ["Si", 0.7578, 0.2116, 0.5085], ["O", 0.6122, 0.6405, 0.9752], ["O", 0.0597, 0.513, 0.622], ["Si", 0.5418, 0.5977, 0.5896], ["O", 0.3656, 0.1099, 0.8134], ["Ca", 0.0455, 0.9797, 0.9303], ["O", 0.1925, 0.9685, 0.5971], ["Ca", 0.089, 0.8942, 0.652], ["Si", 0.8988, 0.6605, 0.5344], ["Si", 0.1702, 0.6517, 0.9408], ["O", 0.3514, 0.8699, 0.4472], ["O", 0.5373, 0.9584, 0.4724], ["O", 0.9301, 0.7948, 0.5183], ["O", 0.8619, 0.9236, 0.7028], ["O", 0.305, 0.409, 0.8633], ["Si", 0.3535, 0.1342, 0.5246], ["O", 0.2587, 0.752, 0.7784], ["Si", 0.9993, 0.1802, 0.6259], ["Ca", 0.0695, 0.3368, 0.7544], ["O", 0.9629, 0.0901, 0.8836], ["Ca", 0.5164, 0.3706, 0.5139], ["O", 0.9043, 0.2203, 0.51], ["O", 0.0201, 0.4263, 0.6966], ["O", 0.7578, 0.1276, 0.7545], ["O", 0.5467, 0.2197, 0.832], ["Ca", 0.6708, 0.7875, 0.791], ["O", 0.9154, 0.6514, 0.5819], ["O", 0.7027, 0.8867, 0.642], ["O", 0.2013, 0.2108, 0.7742], ["Si", 0.7789, 0.4585, 0.7852], ["O", 0.9205, 0.4565, 0.7971], ["O", 0.4039, 0.8428, 0.8322], ["O", 0.8497, 0.9412, 0.7847], ["O", 0.0436, 0.8424, 0.7472], ["Ca", 0.3968, 0.6043, 0.4944], ["O", 0.7208, 0.1699, 0.4638], ["O", 0.2575, 0.9449, 0.9473], ["Si", 0.7397, 0.9677, 0.68], ["Si", 0.0622, 0.8522, 0.5114], ["O", 0.8436, 0.5363, 0.6475], ["O", 0.5594, 0.7423, 0.5971], ["Si", 0.9871, 0.442, 0.841], ["O", 0.5387, 0.5164, 0.861], ["O", 0.6989, 0.5636, 0.808], ["Si", 0.6877, 0.2533, 0.8379], ["Si", 0.7206, 0.5899, 0.4749], ["O", 0.9468, 0.2922, 0.9589], ["O", 0.2341, 0.1589, 0.5512], ["Si", 0.2816, 0.4909, 0.7083], ["Ca", 0.122, 0.3554, 0.5527], ["O", 0.0755, 0.9803, 0.5307], ["Si", 0.7105, 0.4882, 0.6438], ["O", 0.4517, 0.8459, 0.9085]]}, "structure_after_r2scan": {"lattice_angstrom": [[11.336, 0.0, 0.0], [0.0, 11.336, 0.0], [0.0, 0.0, 33.644]], "sites_fractional": [["Ga", 0.978, 0.9912, 0.4222], ["Ga", 0.2541, 0.321, 0.4465], ["Ga", 0.9409, 0.4776, 0.4207], ["Ga", 0.1988, 0.7993, 0.4376], ["Ga", 0.4809, 0.9816, 0.4172], ["Ga", 0.7658, 0.2404, 0.4164], ["Ga", 0.4939, 0.4914, 0.4194], ["Ga", 0.7733, 0.7867, 0.4141], ["As", 0.1278, 0.3884, 0.387], ["As", 0.3634, 0.1379, 0.3866], ["As", 0.1169, 0.8825, 0.3786], ["As", 0.3728, 0.6377, 0.3848], ["As", 0.6277, 0.3691, 0.3808], ["As", 0.8759, 0.1174, 0.373], ["As", 0.6194, 0.8767, 0.3752], ["As", 0.8746, 0.6336, 0.3756], ["Ga", 0.0074, 0.2543, 0.339], ["Ga", 0.2563, 0.0068, 0.3392], ["Ga", 0.0046, 0.7518, 0.3353], ["Ga", 0.2564, 0.5066, 0.3409], ["Ga", 0.4953, 0.2423, 0.3389], ["Ga", 0.7461, 0.9998, 0.3341], ["Ga", 0.4939, 0.7424, 0.337], ["Ga", 0.7467, 0.5002, 0.3366], ["As", 0.125, 0.125, 0.2948], ["As", 0.375, 0.375, 0.2948], ["As", 0.125, 0.625, 0.2948], ["As", 0.375, 0.875, 0.2948], ["As", 0.625, 0.125, 0.2948], ["As", 0.875, 0.375, 0.2948], ["As", 0.625, 0.625, 0.2948], ["As", 0.875, 0.875, 0.2948], ["Ga", 0.0, 0.0, 0.2527], ["Ga", 0.25, 0.25, 0.2527], ["Ga", 0.0, 0.5, 0.2527], ["Ga", 0.25, 0.75, 0.2527], ["Ga", 0.5, 0.0, 0.2527], ["Ga", 0.75, 0.25, 0.2527], ["Ga", 0.5, 0.5, 0.2527], ["Ga", 0.75, 0.75, 0.2527], ["As", 0.125, 0.375, 0.2106], ["As", 0.375, 0.125, 0.2106], ["As", 0.125, 0.875, 0.2106], ["As", 0.375, 0.625, 0.2106], ["As", 0.625, 0.375, 0.2106], ["As", 0.875, 0.125, 0.2106], ["As", 0.625, 0.875, 0.2106], ["As", 0.875, 0.625, 0.2106], ["Ga", 0.0, 0.25, 0.1685], ["Ga", 0.25, 0.0, 0.1685], ["Ga", 0.0, 0.75, 0.1685], ["Ga", 0.25, 0.5, 0.1685], ["Ga", 0.5, 0.25, 0.1685], ["Ga", 0.75, 0.0, 0.1685], ["Ga", 0.5, 0.75, 0.1685], ["Ga", 0.75, 0.5, 0.1685], ["As", 0.125, 0.125, 0.1264], ["As", 0.375, 0.375, 0.1264], ["As", 0.125, 0.625, 0.1264], ["As", 0.375, 0.875, 0.1264], ["As", 0.625, 0.125, 0.1264], ["As", 0.875, 0.375, 0.1264], ["As", 0.625, 0.625, 0.1264], ["As", 0.875, 0.875, 0.1264], ["Ga", 0.0018, 0.9979, 0.0845], ["Ga", 0.2535, 0.245, 0.0839], ["Ga", 0.9996, 0.4996, 0.082], ["Ga", 0.2506, 0.7485, 0.0836], ["Ga", 0.4973, 0.0042, 0.0824], ["Ga", 0.7437, 0.2564, 0.0838], ["Ga", 0.5003, 0.4984, 0.0857], ["Ga", 0.7554, 0.7456, 0.0843], ["As", 0.1247, 0.3647, 0.043], ["As", 0.3748, 0.1297, 0.0364], ["As", 0.1254, 0.8741, 0.0408], ["As", 0.3749, 0.6171, 0.0443], ["As", 0.6187, 0.3829, 0.04], ["As", 0.8761, 0.1332, 0.0437], ["As", 0.6274, 0.8708, 0.0434], ["As", 0.87, 0.6238, 0.0356], ["Ga", 0.0133, 0.2347, 0.9979], ["Ga", 0.2219, 0.0235, 0.9984], ["Ga", 0.9826, 0.7731, 0.9972], ["Ga", 0.2657, 0.475, 0.0036], ["Ga", 0.4756, 0.2841, 0.9949], ["Ga", 0.7897, 0.9671, 0.0122], ["Ga", 0.5098, 0.7334, 0.0041], ["Ga", 0.7007, 0.5359, 0.9949], ["O", 0.6119, 0.1924, 0.6022], ["Si", 0.6329, 0.8633, 0.5938], ["O", 0.1427, 0.7677, 0.5373], ["O", 0.8413, 0.2376, 0.6133], ["Ca", 0.3344, 0.3285, 0.7975], ["Si", 0.327, 0.7232, 0.8132], ["Si", 0.7952, 0.0872, 0.7926], ["O", 0.233, 0.447, 0.7519], ["Ca", 0.9514, 0.4872, 0.9432], ["O", 0.3768, 0.4327, 0.4547], ["O", 0.7004, 0.7303, 0.4597], ["O", 0.15, 0.5551, 0.9746], ["O", 0.5328, 0.0138, 0.7811], ["O", 0.3669, 0.3908, 0.972], ["O", 0.9616, 0.0433, 0.6393], ["O", 0.2176, 0.5345, 0.5331], ["O", 0.1142, 0.1109, 0.8407], ["O", 0.4308, 0.5734, 0.6247], ["O", 0.1398, 0.5625, 0.8997], ["Si", 0.8673, 0.8672, 0.7453], ["O", 0.8904, 0.8984, 0.9774], ["O", 0.3345, 0.9993, 0.5145], ["Si", 0.7141, 0.2225, 0.6337], ["Si", 0.338, 0.8464, 0.9457], ["O", 0.7294, 0.8474, 0.5614], ["Si", 0.5217, 0.5475, 0.8171], ["Si", 0.5832, 0.1086, 0.5645], ["O", 0.7666, 0.6161, 0.5207], ["O", 0.4564, 0.6705, 0.798], ["Ca", 0.4519, 0.3655, 0.9055], ["O", 0.6428, 0.5302, 0.5999], ["O", 0.6858, 0.3289, 0.5234], ["Si", 0.1996, 0.5108, 0.859], ["O", 0.6037, 0.56, 0.6763], ["O", 0.2768, 0.7207, 0.9331], ["O", 0.3987, 0.8409, 0.9883], ["O", 0.2132, 0.8528, 0.7086], ["O", 0.2453, 0.7786, 0.637], ["O", 0.3445, 0.226, 0.4824], ["Si", 0.4662, 0.0778, 0.8189], ["O", 0.1953, 0.663, 0.4695], ["Si", 0.463, 0.5921, 0.6709], ["O", 0.6058, 0.9773, 0.71], ["Si", 0.188, 0.1039, 0.7992], ["O", 0.0999, 0.112, 0.9776], ["O", 0.0408, 0.7327, 0.9453], ["O", 0.9102, 0.3156, 0.4365], ["O", 0.0273, 0.1135, 0.4543], ["O", 0.2151, 0.6258, 0.6997], ["O", 0.0286, 0.2658, 0.657], ["O", 0.0481, 0.1868, 0.5847], ["Si", 0.1324, 0.0781, 0.5685], ["O", 0.7519, 0.4813, 0.947], ["O", 0.5443, 0.9771, 0.5806], ["Ca", 0.5668, 0.3804, 0.7267], ["O", 0.9624, 0.3019, 0.8545], ["O", 0.2622, 0.6206, 0.8369], ["O", 0.6987, 0.101, 0.5352], ["Ca", 0.7308, 0.9095, 0.4975], ["O", 0.651, 0.3124, 0.8776], ["O", 0.7404, 0.4762, 0.7409], ["O", 0.7975, 0.7462, 0.7506], ["O", 0.4183, 0.7197, 0.6872], ["O", 0.7143, 0.1225, 0.8308], ["O", 0.9221, 0.1454, 0.8019], ["Si", 0.1405, 0.6358, 0.5135], ["Si", 0.1543, 0.8601, 0.7531], ["O", 0.477, 0.5521, 0.5472], ["O", 0.2022, 0.4097, 0.6726], ["Ca", 0.669, 0.6062, 0.9006], ["O", 0.6965, 0.3359, 0.8006], ["O", 0.8834, 0.5141, 0.8792], ["O", 0.4872, 0.4461, 0.7864], ["Si", 0.4821, 0.8655, 0.8685], ["Si", 0.4116, 0.9014, 0.4889], ["O", 0.416, 0.7923, 0.5183], ["O", 0.4981, 0.0056, 0.858], ["O", 0.4025, 0.4895, 0.6984], ["Si", 0.9384, 0.5986, 0.6267], ["O", 0.5833, 0.5349, 0.4692], ["Si", 0.0603, 0.4023, 0.6655], ["Ca", 0.8746, 0.6028, 0.7126], ["Si", 0.9881, 0.2396, 0.4698], ["O", 0.1605, 0.9879, 0.7729], ["O", 0.5971, 0.7894, 0.8582], ["O", 0.8523, 0.9048, 0.441], ["O", 0.1049, 0.3181, 0.482], ["O", 0.6764, 0.3509, 0.6542], ["O", 0.7231, 0.1175, 0.666], ["O", 0.8149, 0.5183, 0.453], ["Ca", 0.7441, 0.2808, 0.9353], ["O", 0.0018, 0.5915, 0.5146], ["O", 0.5551, 0.2521, 0.9502], ["Si", 0.274, 0.7454, 0.6816], ["Ca", 0.3262, 0.8472, 0.5794], ["O", 0.0907, 0.8822, 0.4706], ["O", 0.083, 0.479, 0.8315], ["O", 0.4676, 0.1699, 0.5433], ["Si", 0.9787, 0.1586, 0.8483], ["Si", 0.5864, 0.0863, 0.7416], ["O", 0.509, 0.1965, 0.7307], ["O", 0.9743, 0.7006, 0.6566], ["Si", 0.7521, 0.2169, 0.5075], ["O", 0.6031, 0.6476, 0.97], ["O", 0.0271, 0.4821, 0.6251], ["Si", 0.5228, 0.6033, 0.5878], ["O", 0.3278, 0.0979, 0.8114], ["Ca", 0.0271, 0.9868, 0.9314], ["O", 0.1955, 0.9908, 0.5985], ["Ca", 0.0687, 0.8839, 0.6439], ["Si", 0.8919, 0.6665, 0.5353], ["Si", 0.1565, 0.6489, 0.9388], ["O", 0.3475, 0.874, 0.446], ["O", 0.5321, 0.9626, 0.4722], ["O", 0.9231, 0.8036, 0.5217], ["O", 0.8309, 0.9303, 0.7028], ["O", 0.2854, 0.3999, 0.8616], ["Si", 0.3425, 0.1408, 0.5196], ["O", 0.2326, 0.7687, 0.7797], ["Si", 0.9675, 0.1751, 0.6256], ["Ca", 0.0531, 0.371, 0.7644], ["O", 0.9281, 0.0864, 0.8845], ["Ca", 0.5091, 0.3762, 0.5105], ["O", 0.8989, 0.2299, 0.509], ["O", 0.9972, 0.4484, 0.7053], ["O", 0.7226, 0.1293, 0.7536], ["O", 0.5087, 0.2152, 0.8247], ["Ca", 0.646, 0.7869, 0.7939], ["O", 0.9088, 0.6424, 0.5825], ["O", 0.6798, 0.8956, 0.6397], ["O", 0.1717, 0.2236, 0.7757], ["Si", 0.746, 0.4649, 0.7878], ["O", 0.8852, 0.4649, 0.8014], ["O", 0.3653, 0.8324, 0.8409], ["O", 0.8181, 0.9451, 0.7841], ["O", 0.0108, 0.8387, 0.7466], ["Ca", 0.3886, 0.6134, 0.4917], ["O", 0.7184, 0.1713, 0.4631], ["O", 0.2379, 0.9487, 0.9473], ["Si", 0.7142, 0.9775, 0.6777], ["Si", 0.0534, 0.8678, 0.5161], ["O", 0.8189, 0.5397, 0.6485], ["O", 0.5401, 0.7484, 0.5954], ["Si", 0.9484, 0.4431, 0.8456], ["O", 0.5118, 0.5301, 0.8641], ["O", 0.669, 0.5734, 0.8092], ["Si", 0.6472, 0.2511, 0.836], ["Si", 0.7158, 0.5945, 0.4748], ["O", 0.9318, 0.3035, 0.9586], ["O", 0.2268, 0.1706, 0.5467], ["Si", 0.2581, 0.4905, 0.7081], ["Ca", 0.1048, 0.3718, 0.5465], ["O", 0.0548, 0.9941, 0.5385], ["Si", 0.6867, 0.4917, 0.643], ["O", 0.4438, 0.8622, 0.9141]]}, "definitions": "The barrier for holes is the channel's valence edge less the insulator's, and that for electrons is the insulator's conduction edge less the channel's. By our own rule, the glass's valence edge passes over one filled level for every 20 anions, which in oxides usually puts it 0.2 to 0.7 eV under the highest, and with nitrogen can put it further. Its conduction edge passes over up to as many empty levels that are spread over fewer than ten atoms.", "run_times": ["r²SCAN and HSE06 on the channel's crystal in our DFT code (8 atoms): 46 s on 16 vCPUs (Intel Xeon).", "melt, quench and vibrations of the glass with PET-MAD, 6 runs (116 atoms): 2,373 to 3,043 s each on 4 vCPUs (AMD EPYC).", "r²SCAN relaxation of the glass in our DFT code, 6 runs (116 atoms): 282 to 1,093 s each on 16 vCPUs (AMD EPYC, Intel Xeon).", "levels of the glass in our DFT code, once with HSE06 and twice with dielectric-dependent PBE0, 6 runs (116 atoms): 269 to 482 s each on 16 vCPUs (AMD EPYC, Intel Xeon).", "melt and quench of the insulator on the channel with PET-MAD, 10 runs (243 atoms): 839 to 1,523 s each on 16 vCPUs (AMD EPYC, Intel Xeon).", "r²SCAN relaxation of the stack in our DFT code, 10 runs (243 atoms): 170 to 645 s each on 16 vCPUs (AMD EPYC, Intel Xeon)."]}